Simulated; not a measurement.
{"formula": "FrCaBiCl6", "space_group": "P312", "property": "electric field gradients and quadrupole couplings", "method": {"name": "r²SCAN+rVV10", "program": "dft", "known_error": "In our tests on 74 crystals, 83 quadrupole couplings of various elements lay typically 10% from the measured ones, and within 25% four times in five, though small ones can be far off."}, "notes": ["The gradients are for atoms at rest. Vzz is the tensor's principal value of largest size. A coupling is the size of eQVzz/h, for the isotope's tabulated quadrupole moment Q (Stone, IAEA, INDC(NDS)-0833, 2021, and for Bi arXiv:2503.19488). The gradients are calculated with harder PAW data than usual, which can change the gradients at elements other than Bi by about a tenth.", "Spin–orbit coupling is left out, which can move the gradients at and beside Bi. In our tests it moved some heavy elements' by next to nothing, and Bi's in Bi₂Se₃ by over half.", "The remaining notes are on the crystal's structure and ground state.", "Nearly all the compounds of Fr from which the hull is built are copies of like elements' compounds, so a missing competing phase is likelier than usual.", "Without spin–orbit coupling, the gap in r²SCAN+rVV10 of a compound of Pb, Bi or Po can be far wider than the real one, as it is in PbTe and Bi₂Te₃.", "With spin–orbit coupling a gap in r²SCAN+rVV10 is usually too narrow, so it needn't be nearer the real one than the gap without."], "values": {"sites": {"Fr": {"Vzz_1e21_V_per_m2": -7.44, "asymmetry": 0.0}, "Ca": {"Vzz_1e21_V_per_m2": 0.103, "asymmetry": 0.0, "isotope": "43Ca", "quadrupole_coupling_size_MHz": 0.102, "highest_NQR_line_MHz": 0.022}, "Bi": {"Vzz_1e21_V_per_m2": -0.177, "asymmetry": 0.0, "Vzz_axis": "along c", "isotope": "209Bi", "quadrupole_coupling_size_MHz": 1.8, "highest_NQR_line_MHz": 0.301}, "Cl": {"Vzz_1e21_V_per_m2": 8.12, "asymmetry": 0.39, "isotope": "35Cl", "quadrupole_coupling_size_MHz": 16.0, "highest_NQR_line_MHz": 8.22}}}, "structure": {"cell": {"a": 7.124, "c": 7.623}, "sites": [["Fr", "1a", 0, 0, 0], ["Ca", "1d", "1/3", "2/3", 0.5], ["Bi", "1f", "2/3", "1/3", 0.5], ["Cl", "6l", 0.3797, 0.0011, 0.7056]], "relaxed_in": "r²SCAN+rVV10", "starting_structure": "a guess, made by putting other elements into another crystal's structure, with its cell estimated from like compounds, by learned potentials and a fit to DFT's volumes"}, "ground_state": {"method": "r²SCAN+rVV10", "program": "dft", "energy_above_hull_meV_per_atom": 41, "magnetic_order": "none"}, "notes_on_the_results": {"notes": ["By Löwdin's projections, Bi's p orbital along the axis of Vzz holds 0.59 electrons, and the two across it 0.60 each on average. These counts move charge from anions to cations, so they compare only between sites with like neighbours, and to about 0.03 electron. In our tests an imbalance of under 0.2 electron followed the gradient poorly."]}, "run_times": {"this_property": ["r²SCAN+rVV10 single point with electric field gradients (9 atoms, 150 k-points, 800 eV cutoff): 83 s on 4 vCPUs (Intel Xeon).", "r²SCAN+rVV10 single point (9 atoms, 150 k-points): 43 s on 4 vCPUs (Intel Xeon).", "Together these used 8.4 vCPU-minutes."]}}